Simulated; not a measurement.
{"formula": "BiSb3Se6", "space_group": "P2_1/m", "property": "point defect", "of": {"defect": "Se on Sb's site", "site": ["Sb", "2e", 0.3521, 0.25, 0.9323]}, "method": {"name": "r²SCAN+rVV10 supercell at one k-point, searched from several starting structures in PBEsol, corrected for its size, and set against HSE06's band edges", "program": "VASP 6.6.1, with our DFT code for the band edges and the permittivity, and pydefect 0.10.1 for the correction"}, "notes": ["Charges from +1 to −1 were calculated, in a supercell of 60 atoms whose images lie 11.9 Å apart. There, at one mean-value k-point, away from Γ, VASP relaxed 13 defect structures with PBEsol, and then, with r²SCAN+rVV10, the best at each charge that the defect held. A relaxation stops, often at its first step in the second functional, once it is predicted to gain under 4 meV more in the first or 8 meV in the second, and that gain is counted. One that runs out of steps may have up to 50 meV left. The size correction (after Kumagai and Oba) uses a static permittivity of 31 to 135 by axis. Of three sites it is on the one that is lowest at a charge of +1, by 0.01 and 0.05 eV in PBEsol. Its other charges were started only there, and on another site its levels may differ.", "Only the nearest neighbours are listed, so longer bonds may be left out.", "The remaining notes are on the crystal's structure and ground state.", "The ground state's band edges weren't searched for again with spin–orbit coupling, so its gap with that may be too wide. The ground state's two gaps alone don't show whether spin–orbit coupling has inverted the bands.", "Without spin–orbit coupling, the gap in r²SCAN+rVV10 of a compound of Pb, Bi or Po can be far wider than the real one, as it is in PbTe and Bi₂Te₃.", "With spin–orbit coupling a gap in r²SCAN+rVV10 is usually too narrow, unless the bands are inverted, so it needn't be nearer the real one than the gap without."], "caution": "Some of these results are doubtful; see the notes after them.", "structure": {"cell": {"a": 11.912, "b": 4.034, "c": 12.282, "beta": 105.68}, "sites": [["Bi", "2e", 0.1757, 0.25, 0.4963], ["Sb", "2e", 0.3521, 0.25, 0.9323], ["Sb", "2e", 0.5865, 0.25, 0.6448], ["Sb", "2e", 0.9426, 0.25, 0.1678], ["Se", "2e", 0.1313, 0.25, 0.9836], ["Se", "2e", 0.2521, 0.25, 0.2946], ["Se", "2e", 0.5859, 0.25, 0.9066], ["Se", "2e", 0.6128, 0.25, 0.4397], ["Se", "2e", 0.7589, 0.25, 0.2428], ["Se", "2e", 0.975, 0.25, 0.6204]], "relaxed_in": "r²SCAN+rVV10", "starting_structure": "a calculated one from the Alexandria database"}, "values": {"host_band_gap_eV": 0.83, "stable_charges": [1, -1], "transition_levels": [{"charges": "+1/-1", "above_valence_band_eV": 0.26, "below_conduction_band_eV": 0.57}], "formation_energy_with_fermi_level_at_valence_band_top_eV": {"+1": 0.64, "-1": 1.15}, "formation_energy_with_fermi_level_in_mid_gap_eV": 0.74, "growth_for_these_energies": {"favours_the_defect": "most", "chemical_potentials_from_elements_at_0_K_eV": {"Se": -0.01, "Sb": -0.71}, "in_equilibrium_with": ["the phases into which the crystal would decompose, in its place", "solid Sb₂Se₃ from the Materials Project", "solid SbSe₂ (structure by analogy)"]}, "opposite_growth": {"chemical_potentials_from_elements_at_0_K_eV": {"Se": -0.48, "Sb": 0.0}, "in_equilibrium_with": ["the phases into which the crystal would decompose, in its place", "elemental Sb", "solid Sb₂Se₃ from the Materials Project"], "adds_to_formation_energy_eV": 1.18}}, "ground_state": {"method": "r²SCAN+rVV10", "program": "our DFT code", "energy_above_hull_meV_per_atom": 23, "magnetic_order": "none"}, "notes_on_the_results": {"notes": ["Aligned by the mean electrostatic potential, HSE06's valence-band top lies 0.16 eV below r²SCAN+rVV10's, and its conduction-band bottom 0.12 eV above r²SCAN+rVV10's, whose gap is 0.55 eV with the supercell's settings. These values leave out spin–orbit coupling, which narrows the ground state's gap by 0.24 eV. Unless it is said below, a deep level stays put while those edges move, so its depth changes by that edge's shift.", "The level (+1/−1) takes more than one electron at once (negative U), and there the charge 0 lies 0.15 eV higher with its hole self-trapped (and its self-interaction taken out).", "At a charge of +1, it has 6 Se at 2.60 to 2.81 Å, where Sb had 6 Se at 2.78 to 2.98 Å. At a charge of −1, it has 4 Se at 2.52 to 2.82 Å, where Sb had 6 Se at 2.78 to 2.98 Å (of which 2 Se are now 3.40 to 3.53 Å away), and one Se atom has moved 0.7 Å away from the defect's site.", "These energies put the crystal 23 meV per atom above its competing phases of other formulas, which is within the functional's error, so it is taken as level with them, which narrows the chemical potentials' range or fixes them.", "These further numbers aren't settled. The distortion that traps the hole costs 0.28 eV, so that its light would peak at 0.44 eV.", "With the Fermi level at the valence-band top, the formation energy is 1.04 eV at a charge of 0. By these runs that charge is never stable."], "on_the_method": {"known_error": "This sort of defect wasn't checked systematically, but donors' levels deeper than 0.1 eV were 0.4 eV from measured ones on average, and anion vacancies' 0.6 eV; formation energies were 0.5 eV off for Schottky and Frenkel pairs, nearly all in halides, and a like calculation of neutral oxygen vacancies was 0.8 eV off."}}, "run_times": {"this_property": ["Our DFT code, r²SCAN single point, 2 runs (20 atoms): 9 s (18 k-points) and 41 s (72 k-points) on 4 vCPUs.", "Our DFT code, r²SCAN single point with band energies, 2 runs (20 atoms, 48 k-points): 61 s (bands at 26 k-points) and 90 s (bands at 101 k-points) on 4 vCPUs (Intel Xeon 6975P-C).", "Our DFT code, r²SCAN single point with band energies (20 atoms, 48 k-points, bands at 53 k-points): 3 s on one H100 GPU.", "Our DFT code, HSE06 single point with band energies (20 atoms, 36 k-points, bands at 7 k-points): 2.4 h on 32 vCPUs (Intel Xeon).", "Our DFT code, r²SCAN single point with band energies (20 atoms, 36 k-points, bands at 4 k-points): 65 s on 4 vCPUs (Intel Xeon).", "Our DFT code, r²SCAN DFPT Γ-point phonons, permittivity and Born charges with their ground state (20 atoms, 48 k-points, 144-point k-mesh for the density and further k-points of its own for the field's response): 6.9 min on 16 vCPUs (AMD EPYC).", "Our DFT code, r²SCAN DFPT Γ-point phonons with their ground state (20 atoms, 180 k-points): 5.4 min on 16 vCPUs (AMD EPYC).", "pydefect, finite-size charge corrections, 15 runs: 2 to 4 s each on 4 vCPUs, summing to 32 s.", "Its runs, timed or not, include those on the perfect crystal, and any on an element, but not those behind its hull of competing phases."]}}